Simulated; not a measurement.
{"formula": "SrCaCuGeSi2", "space_group": "Fmmm", "property": "surface energy and work function", "of": {"face": "(1 1 1)", "termination": "CuSi, with SrCa at 0.51 Å beneath it as cut"}, "method": {"name": "r²SCAN on a slab", "program": "dft", "known_error": "In our r²SCAN tests, work functions were 0.2 eV too low on average and up to 0.7 (37 faces of 16 crystals), and five elements' mean surface energies within 21% of measurement; compounds' are untested."}, "notes": ["The surface stress is rough: in our test on one face of a metal, it went from 0.8 to 1.9 N/m with the mesh and the thickness.", "The cut breaks 8.5 Sr–Si (3.28 Å), 4.3 Ca–Cu (3.29 Å), 4.3 Ca–Ge (3.25 Å), 4.3 Ca–Si (3.26 Å), 4.3 Cu–Si (2.30 Å) and 4.3 Sr–Cu (3.26 Å) bonds per nm², for the two new faces together.", "The slab is bare and stoichiometric. A learned potential (PET-OMat) chose its cut and starting positions, from which r²SCAN relaxed it. A reconstruction may have been missed, and no other thickness was tried."], "caution": "Some of these results are doubtful; see the notes after them.", "structure": {"cell": {"a": 8.208, "b": 9.044, "c": 14.129}, "sites": [["Sr", "8h", 0, 0.245, 0], ["Ca", "8f", 0.25, 0.25, 0.25], ["Cu", "8i", 0, 0, 0.3366], ["Ge", "8i", 0, 0, 0.1706], ["Si", "16n", 0.2443, 0, 0.416]], "relaxed_in": "r²SCAN", "starting_structure": "a calculated one from the Open Quantum Materials Database", "slab": {"atoms": 24, "thickness_A": 11.2, "surface_cell": {"a": 6.11, "b": 8.17, "gamma": 109.7}}}, "values": {"surface_energy_J_per_m2": 0.96, "work_function_eV": 3.29, "tensile_surface_stress_averaged_over_directions_N_per_m": 0.1, "outer_atoms_move_out_from_slab_middle_A": {"Cu": -0.39, "Si": 0.03}}, "ground_state": {"method": "r²SCAN", "program": "dft", "energy_above_hull_meV_per_atom": 14, "magnetic_order": "none"}, "notes_on_the_results": {"notes": ["Those differ slightly, which adds to the error of any difference between the runs, and can by itself fail a check.", "Another cut of this face gives 0.97 J/m²."]}, "run_times": {"this_property": ["The learned potential PET-OMat, first guess at the structure, which DFT may not use (12 atoms): 13 s on 4 vCPUs (AMD EPYC).", "The learned potential PET-OMat, screening and relaxations of candidate slabs, 3 runs (at most 112 atoms): from 26 s (1 face) to 2.4 min (13 faces) on 16 vCPUs (Intel Xeon), summing to 3.4 min.", "r²SCAN relaxation in a fixed cell, 6 runs (cell with vacuum): from 33 s (24 atoms, 36 k-points, 5 steps) to 3.3 min (48 atoms, 20 k-points, 7 steps) on 16 vCPUs, summing to 7.3 min.", "r²SCAN single point, 9 runs: from 19 s (12 atoms, 735 k-points) to 71 s (48 atoms, 42 k-points, cell with vacuum) on 16 vCPUs, summing to 6.0 min.", "r²SCAN single point (36 atoms, 49 k-points, cell with vacuum): 2.5 min on 16 vCPUs (Intel Xeon).", "Together these used 5.1 vCPU-hours.", "These runs were for 6 cuts of its faces together."]}}